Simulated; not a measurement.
{"formula": "V2FeRh", "space_group": "P4/mmm", "property": "optical response and colour of a metal", "method": {"name": "r²SCAN", "program": "dft", "known_error": "In our tests on 21 metals, its reflectance near 633 nm missed the measured one by 4 percentage points in the median, but by 19 to 28 in copper, TiN and AuAl₂, and in an earlier test by 38 in VN."}, "notes": ["The spectrum is that of independent particles, without local fields or spin–orbit coupling. The free electrons' damping isn't calculated, but taken as 0.1 eV. The transitions between bands are smeared by 0.1 eV, and their lifetimes, which would smooth peaks and dips, are left out.", "A reflectance is a flat surface's at normal incidence, and the colour is that of its mirror reflection in daylight. They and ε are means over polarisations. The film is free-standing and has that mean ε, and the sunlight is AM1.5G. The sphere is far smaller than the wavelength, and a value for a range is a mean over photon energy. The dip is the lowest clear local minimum from 390 to 750 nm, and its place is only rough.", "These are the figures of the magnetic order that is given, and can change much with that order. The plasma energy and colour can be far off if the moments are false.", "The lowest plasmon is taken as the first energy at which ε₁ rises through zero with an ε₂ under 2, or under 5 if that zero is sharp. The strongest peak of energy loss can lie far higher. Over 8 eV ε₁ often grazes zero, so the plasmon can be many eV wide, and another zero could have counted. Its energy hasn't been tested against measurement.", "The remaining notes are on the crystal's structure and ground state.", "r²SCAN puts the magnetic metals Cr, Fe and Co too low in energy beside many of their compounds, so one that has been made can seem unstable, most of all where that element is among its competing phases.", "r²SCAN can give a metal moments that are too large, or that the real one lacks, and can choose the wrong order."], "values": {"unscreened_plasma_energy_of_free_electrons_eV": 5.04, "least_unscreened_plasma_energy_over_polarisations_eV": 4.98, "polarisation_of_plasmon_and_onset": "none, as they are those of the mean ε", "lowest_plasmon_eV": 12.14, "interband_onset_eV": null, "reflectance_percent": {"450 nm": 53, "550 nm": 56, "633 nm": 61, "650 nm": 61}, "permittivity_at_633_nm": {"ε1": -4.7, "ε2": 25}, "dip_in_reflectance": {"wavelength_nm": 490, "reflectance_percent": 51}, "interband_ε2": {"0.5 eV": 79, "0.75 eV": 48, "1 eV": 43, "1.25 eV": 36, "1.5 eV": 32, "2 eV": 24, "3 eV": 20, "5 eV": 10}, "plasmonic_quality_−ε1/ε2_at_633_nm": 0.19, "colour_CIELAB": {"L*": 80, "a*": 3, "b*": 3, "C*": 5}, "sunlight_absorbed_by_an_opaque_piece_percent": 37, "daylight_through_a_10_nm_film_percent": 21, "width_of_hyperbolic_range_eV": 0.0, "absorption_of_a_small_sphere_in_water_um2_per_um3": {"400 to 700 nm": 12, "700 to 1350 nm": 4.1}, "mean_interband_ε2_from_800_to_2500_nm": 44}, "structure": {"cell": {"a": 2.926, "c": 6.171}, "sites": [["V", "2g", 0, 0, 0.2344], ["Fe", "1c", 0.5, 0.5, 0], ["Rh", "1d", 0.5, 0.5, 0.5]], "relaxed_in": "r²SCAN", "starting_structure": "a calculated one from the Alexandria database"}, "ground_state": {"method": "r²SCAN", "program": "dft", "energy_above_hull_meV_per_atom": 121, "magnetic_order": "ferrimagnetic"}, "notes_on_the_results": {"notes": ["The free electrons' plasma energy is 5.04 eV (5.0 across c and 5.2 along c). The mean ε₁ first rises through zero at 2.43 eV, but with an ε₂ of 19 that is too damped to count as a plasmon. The lowest zero that is sharp, or has little loss, is the plasmon at 12.14 eV.", "The mean ε₂ of the transitions between bands is already over 1 at 0.3 eV, the lowest energy that is looked at, so no onset is given. A clear window, in which it stays under 1 just above the plasmon, is looked for only where the plasmon lies under 5 eV.", "The absorption of a small sphere of it in water has no strong, clear peak between 0.5 and 5 eV, but rises to 48 μm² per μm³ by 5 eV. The sphere's plasmon needs ε₁ near −3.5 and a small ε₂.", "From 2.62 eV to 3.82 eV, ε₁ is negative for one polarisation and positive for another, and that is the widest of several such stretches. But to count as hyperbolic it has to be larger in size than ε₂ in both, and no such range is 0.05 eV wide. Within that stretch it comes nearest at 3.45 eV, where ε is −1.9 + 20i across c and 2.0 + 20i along c."]}, "run_times": {"this_property": ["r²SCAN single point with independent-particle optics (4 atoms, 4,046 k-points, 2,023-point k-mesh for the optics, 70 bands, k·p interpolation between the k-points, spin-polarised): 94 s on 4 vCPUs (AMD EPYC)."]}}